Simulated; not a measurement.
{"formula": "Pb5CuBr12", "space_group": "C2/m", "property": "relaxed structure and formation energy", "method": {"name": "r²SCAN+U+rVV10 (U = 3 eV on Cu)", "program": "dft", "known_error": "On oxides, oxysalts and halides of mono- and divalent Cu in our tests, each left out of the fit of its elements' energies, it missed measured formation enthalpies by 0.02 eV per atom on average. Its competing phases and elements may have used any of our builds. Put on one zero, their energies agreed within 0.13 meV per atom in nine of ten, but about one magnetic run in fifty ended in another state."}, "notes": ["The values with spin–orbit coupling rest on a further run, with no atom moved and the spins started along c. All the others leave it out. In our tests on four compounds of Pb, formation energies lay 0.12 eV per atom below measured enthalpies on average without the coupling, and 0.03 below with it.", "The hull is built from a list of measured and predicted phases of these elements, in the same method. Most of those were relaxed by a learned potential and then loosely by DFT, which in a few left the potential's cell as it was.", "The energies of the metals with a U, and of O₂, F₂ and Cl₂, each have a shift that is fitted to measured formation enthalpies.", "A label such as Pb1 counts that element's sites, in the structure's order.", "The formation energy is relative to fcc Pb, Cu's fitted energy and solid Br₂.", "Our list of phases has no other structure of this formula, so none was compared.", "In our tests on five chlorides and bromides, the gap in r²SCAN with a U was up to 1.5 eV too narrow.", "r²SCAN+U+rVV10 can choose the wrong magnetic order, or give one to a crystal that really has none.", "Where Cu is beyond divalent, the gap and the moments can be false: r²SCAN with a U gave both to LaCuO₃, whose films are paramagnetic metals (Wang et al., arXiv:2504.07369, 2025)."], "caution": "Some of these results are doubtful; see the notes after them.", "values": {"formation_energy_eV_per_atom": -0.896, "energy_above_hull_meV_per_atom": 59, "band_gap_eV": 0.78, "gap_is_direct": true, "least_direct_gap_eV": 0.78, "density_g_per_cm3": 5.68, "volume_Å3_per_atom": 33.44, "magnetic_order": "ferromagnetic", "kind_of_order_is_decided_in_this_method": false, "net_moment_μB_per_formula_unit": 1.0, "formation_energy_with_spin_orbit_eV_per_atom": -0.818, "band_gap_with_spin_orbit_eV": 0.73, "dimensions_of_bonding": 2, "is_polar": false, "nearest_neighbours_Å": {"Cu–Br": 2.49, "Pb–Br": 2.93}, "neighbours": {"Pb1 and Pb2": "6 Br at 3.00 to 3.05 Å [PbBr₆ octahedron]", "Pb3": "6 Br (2 at 2.93, 2 at 3.07 and 2 at 3.18 Å) [PbBr₆ octahedron, angles 68 to 101°]", "Cu": "6 Br (4 at 2.49 and 2 at 3.03 Å) [CuBr₆ octahedron, uneven bonds]", "Br1": "2 Pb at 2.93 Å and 1 Cu at 3.03 Å", "Br2": "3 Pb (1 at 3.00 and 2 at 3.01 Å)", "Br3": "1 Cu at 2.49 Å and 2 Pb at 3.07 and 3.18 Å", "Br4": "3 Pb (1 at 3.03, 1 at 3.04 and 1 at 3.05 Å)"}, "lowest_mixture_of_other_formulas": [{"formula": "PbBr2", "space_group": "Pnma", "share_of_atoms": 0.833, "formation_energy_eV_per_atom": -1.055, "structure_is_from": "the Materials Project"}, {"formula": "CuBr2", "space_group": "C2/m", "share_of_atoms": 0.167, "formation_energy_eV_per_atom": -0.451, "structure_is_from": "the Materials Project"}], "energy_above_that_mixture_meV_per_atom": 59}, "structure": {"cell": {"a": 7.493, "b": 12.892, "c": 12.81, "beta": 103.39}, "sites": [["Pb", "2a", 0, 0, 0], ["Pb", "4g", 0, 0.3328, 0], ["Pb", "4h", 0, 0.1599, 0.5], ["Cu", "2d", 0, 0.5, 0.5], ["Br", "4i", 0.2167, 0, 0.6347], ["Br", "4i", 0.3856, 0, 0.1352], ["Br", "8j", 0.1846, 0.3646, 0.6147], ["Br", "8j", 0.1119, 0.1674, 0.8598]], "relaxed_in": "r²SCAN+U+rVV10 (U = 3 eV on Cu)", "before_relaxation": {"source": "a calculated one from the Alexandria database", "space_group": "C2/m", "cell": {"a": 7.745, "b": 13.145, "c": 14.422, "beta": 93.47}, "sites": [["Pb", "2a", 0, 0, 0], ["Pb", "4g", 0, 0.3337, 0], ["Pb", "4h", 0, 0.1562, 0.5], ["Cu", "2d", 0, 0.5, 0.5], ["Br", "4i", 0.1518, 0, 0.6259], ["Br", "4i", 0.3439, 0, 0.1183], ["Br", "8j", 0.1519, 0.3666, 0.5953], ["Br", "8j", 0.1557, 0.167, 0.8815]]}}, "notes_on_the_results": {"notes": ["DFT reaches this structure both by itself and after a learned potential has taken the relaxation's first steps. No distortion of lower symmetry was looked for, except any that an order of spins or orbitals brings, so the crystal may be unstable against one.", "Another state ties with parallel spins, which are shown by convention.", "The crystal's relaxation moved far from the starting structure.", "Through their 6 Br, Pb1 and Pb2 each share edges with 6 Pb. Through its 6 Br, Pb3 shares edges with 3 Pb and 3 Cu. Through its 6 Br, Cu shares edges with 6 Pb.", "The strongest bonds, judged by their lengths, form layers, and the shortest contact between those is Br–Br at 3.67 Å.", "The magnetic order is undecided, since the lowest states are too close to rank with confidence. The spins lie 7.5 Å or more apart and hardly couple, so they would be paramagnetic at all but the lowest temperatures.", "Occupations of the d shells' natural orbitals, out of 1 for each spin, with U = 3 eV on Cu: Cu, majority 1.00 × 5 and minority 1.00 × 3, 0.99, 0.54.", "The electrons with a U may settle in several states, and this is the lowest that a search found in this cell.", "The band gap is direct, at the zone-boundary point k = (0, 1, 0). Both edges of the gap belong to the minority spin. The conduction bands are as low at a point near k = (0, 0.67, 0), to within 0.01 eV. Here k is in the reciprocal axes of the conventional cell."]}, "run_times": {"relaxation_and_ground_state": ["The learned potential PET-MAD, first guess at the structure, which DFT may not use (18 atoms): 11 s on 4 vCPUs (AMD EPYC).", "r²SCAN+U+rVV10 single point, 22 runs: from 8 s (18 atoms, 45 k-points, light settings) to 53 s (36 atoms, 24 k-points, spin-polarised, light settings) on 16 vCPUs, summing to 10 min.", "r²SCAN+U+rVV10 single point, 2 runs (18 atoms, 12 k-points, spin-polarised, light settings): 22 to 31 s each on 4 vCPUs (Intel Xeon).", "r²SCAN+U+rVV10 search for the lowest filling of the orbitals, 3 runs (18 atoms, spin-polarised, light settings): from 51 s (4 k-points) to 81 s (9 k-points) on 4 vCPUs (Intel Xeon), summing to 3.1 min.", "r²SCAN+U+rVV10 relaxation, 6 runs (spin-polarised): from 20 s (18 atoms, 18 k-points, 2 steps) to 57 s (36 atoms, 42 k-points, 2 steps) on 16 vCPUs (Intel Xeon), summing to 3.7 min.", "r²SCAN+U+rVV10 single point with band energies, 4 runs (18 atoms, spin-polarised): from 32 s (24 k-points, bands at 12 k-points) to 73 s (84 k-points, bands at 86 k-points) on 16 vCPUs (Intel Xeon), summing to 3.0 min.", "r²SCAN+U+rVV10+SOC single point with band energies (18 atoms, 24 k-points, bands at 12 k-points): 49 s on 16 vCPUs (Intel Xeon).", "Together these used 5.1 vCPU-hours."]}}